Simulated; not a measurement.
{"formula": "KLiWO4", "space_group": "Cc", "property": "refractive index and optical absorption", "method": {"name": "r²SCAN by independent particles, moved to HSE06's gap, without excitons, local fields, phonons or spin–orbit coupling", "program": "dft", "known_error": "In our tests on 54 crystals with direct gaps over 1.2 eV, it missed the refractive index measured below the gap by 3% on average, while Abbe numbers were about a quarter too high, and absorption near the edge was often only half the measured."}, "notes": ["If p, d or f levels of W form a band edge, spin–orbit coupling mixes them, which can brighten a weak or forbidden transition, though not one that parity forbids.", "The onsets share the error of HSE06's gap. In our tests on 35 oxides of early transition metals to which it gave over 4 eV, HSE06's gap was always wider than the measured one, mostly an edge of absorption, by 1.0 eV on average.", "The remaining notes are on the crystal's structure and ground state.", "In a wide-gap oxide of Ti, V, Nb, Ta, Mo or W, the gap in r²SCAN is typically 0 to 15% below the measured edge of absorption, by our tests."], "values": {"refractive_index_at_long_wavelengths": 1.69, "electronic_permittivity": 2.85, "refractive_index_at_589_nm": 1.71, "birefringence_at_long_wavelengths": 0.004, "birefringence_at_589_nm": 0.004, "abbe_number": 41, "onset_of_direct_absorption_at_1_per_μm_eV": 6.82, "onset_above_band_gap_eV": 0.15, "onset_of_direct_absorption_at_10_per_μm_eV": 6.87, "direct_absorption_at_589_nm_per_μm": 0, "efficiency_of_an_ideal_solar_cell_0.5_μm_thick_by_direct_absorption_percent": 0.0}, "structure": {"cell": {"a": 9.42, "b": 5.54, "c": 9.825, "beta": 111.56}, "sites": [["K", "4a", 0, 0.2134, 0], ["Li", "4a", 0.1208, 0.2376, 0.3706], ["W", "4a", 0.2457, 0.2484, 0.7471], ["O", "4a", 0.1009, 0.0685, 0.7726], ["O", "4a", 0.208, 0.4413, 0.267], ["O", "4a", 0.2486, 0.1946, 0.5697], ["O", "4a", 0.4272, 0.1735, 0.8804]], "relaxed_in": "r²SCAN", "starting_structure": "a guess, made by putting other elements into another crystal's structure, and relaxing or resizing it with learned potentials"}, "ground_state": {"method": "r²SCAN", "program": "dft", "energy_above_hull_meV_per_atom": 0, "magnetic_order": "none"}, "notes_on_the_results": {"notes": ["Every transition is moved up by 0.99 eV, which makes the least direct gap 6.76 eV, as in HSE06. The band gap in HSE06 is 6.66 eV, and without phonons nothing is absorbed between the two.", "The transition across r²SCAN's least direct gap, at Γ, is weak: its Kane energy 2|p|²/m is 0.02 eV, as a mean over polarisations. That is summed over the 2 transitions within about 0.03 eV of the lowest. The first transition at that point whose mean Kane energy is 1 eV or more lies 0.42 eV higher.", "The polarisations' onsets lie close together: their spread, from where one reaches 1 per μm to where all do, is 0.06 eV.", "Up to 14 eV, the mean ε₂, smoothed by 0.1 eV, has peaks of 7.8 at 7.2 eV, 3.7 at 8.8 eV and 4.4 at 10.7 eV."]}, "run_times": {"this_property": ["HSE06 single point with band energies (14 atoms, 24 k-points, bands at 3 k-points): 17 s on 16 vCPUs (Intel Xeon).", "r²SCAN single point with independent-particle optics (14 atoms, 75 k-points, 112 bands, k·p interpolation between the k-points): 59 s on 4 vCPUs (AMD EPYC).", "r²SCAN single point with independent-particle optics (14 atoms, 75 k-points, 1 k-point for the optics, 43 empty bands): 20 s on 4 vCPUs (AMD EPYC).", "Together these used 9.8 vCPU-minutes."]}}